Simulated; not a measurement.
{"formula": "Ta2NbFe3", "space_group": "P4/mmm", "property": "magnetocrystalline anisotropy and orbital moments", "method": {"name": "r²SCAN with spin–orbit coupling, in the projected form, by second variation, summed by tetrahedra", "program": "dft", "known_error": "On 20 ferromagnetic metals in our tests, given their measured structures and orders, it had the measured easy direction for 16 and the anisotropy constant within a factor of two for 10, but another order can reverse its sign. r²SCAN has no unique form for spins that can tilt. On 60 random magnets with small cells, in the DFT code but with smearing, older PAW data and coarser k-meshes, the spin–orbit part in its multicollinear form, which we trust less, differed from the projected form's by a median of 21%, and had the other sign for 6. In the projected form, second variation came within 10% of self-consistent runs for 56 of the 58 of those that had both."}, "notes": ["With so heavy an element, second variation can be a third off a self-consistent result.", "The anisotropy is for 0 K, and includes the dipolar energy. We haven't tested the orbital moments against measurements.", "An element's sites are numbered as they come in the structure.", "The remaining notes are on the crystal's structure and ground state.", "r²SCAN puts the magnetic metals Cr, Fe and Co too low in energy beside many of their compounds, so one that has been made can seem unstable, most of all where that element is among its competing phases.", "r²SCAN can give a metal moments that are too large, or that the real one lacks, and can choose the wrong order."], "caution": "Some of these results are doubtful; see the notes after them.", "values": {"anisotropy_constant_MJ_per_m3": 0.18, "anisotropy_energy_meV_per_magnetic_atom": 0.032, "easy_axis": "c", "direction_is_clear_of_the_k_point_error": false, "spin_magnetisation_T": 0.41, "orbital_moments_μB": {"spins along c": {"Ta": -0.011, "Nb": 0.001, "Fe1": 0.043, "Fe2": 0.039}, "spins along a": {"Ta": -0.006, "Nb": -0.009, "Fe1": 0.043, "Fe2": 0.039}}}, "structure": {"cell": {"a": 3.066, "c": 9.208}, "sites": [["Ta", "2g", 0, 0, 0.3337], ["Nb", "1a", 0, 0, 0], ["Fe", "1d", 0.5, 0.5, 0.5], ["Fe", "2h", 0.5, 0.5, 0.1696]], "relaxed_in": "r²SCAN", "starting_structure": "a calculated one from the Alexandria database"}, "ground_state": {"method": "r²SCAN", "program": "dft", "energy_above_hull_meV_per_atom": 63, "magnetic_order": "ferromagnetic"}, "notes_on_the_results": {"notes": ["Spin–orbit coupling is added to the collinear state by second variation. In r²SCAN the spin moments within atomic spheres are Ta −0.33, Nb −0.33, Fe1 1.55, Fe2 1.69 μB. The magnetic atoms are taken to be those of Fe1 and Fe2.", "The easy axis comes out as c. Spins at right angles to it, along a, cost 0.032 meV per magnetic atom more, so K = 0.176 MJ/m³, to within about 0.351 from the k-points and how they are summed. K is too near its error, so which direction is easier isn't settled.", "In meV per magnetic atom, the energy along a less that along c is made of +0.014 from spin–orbit coupling in second variation with smearing, +0.018 from removing the smearing and +0.000 from the dipolar fields between the atoms (without a sample's shape). Half the change in each element's spin–orbit energy is Ta +0.009, Nb +0.016, Fe −0.005. That splits what two elements cause together equally between them, and would add up to the first part if second order were exact. Here the shares add up to +0.020, which is far from it, so they are at best a rough guide to which element causes the anisotropy.", "Orbital moments are means over a site's atoms, projected on orthogonalised (Löwdin) atomic orbitals, in second variation, and positive where parallel to the atom's spin.", "The anisotropy field 2|K|/M would be 1.09 T and the hardness 1.16, but no field, magnetic hardness or energy product is given as a value, since K's sign isn't settled.", "The dipolar part is summed over the spin density of the run without spin–orbit coupling. It leaves out each atom's field on itself, taking an atom to be all the points that lie nearest to it.", "In its projected form, r²SCAN sees the spin density only along the direction that is being tested, so a tilt of the spins away from that direction has no exchange field.", "By the DFT code's own check, second variation's spin–orbit part may be off even in sign, through terms of higher order in the coupling or too coarse a k-mesh.", "The finest k-mesh has 11,664 points. The directions' energies are summed on it by tetrahedra, which have no smearing but converge more slowly with the k-mesh. The density, the spin and orbital moments and the elements' shares have a Gaussian smearing of 0.1 eV. The PAW data and the cutoff, of 561 eV, are the defaults of the DFT code."]}, "run_times": {"this_property": ["r²SCAN single point (6 atoms, 432 k-points, spin-polarised): 21 s on 4 vCPUs (Intel Xeon).", "NumPy and SciPy, dipolar sum over the spin density: 4 s on 4 vCPUs (Intel Xeon).", "r²SCAN single point with force-theorem magnetic anisotropy, continued from the converged state, 2 runs (6 atoms, 432 k-points, spin-polarised): 3.8 min (3,456-point k-mesh for the non-self-consistent bands) and 9.9 min (11,664-point k-mesh for the non-self-consistent bands) on 4 vCPUs (Intel Xeon).", "Together these used 56 vCPU-minutes."]}}